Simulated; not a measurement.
{"material": "amorphous SiO₂/largely crystalline HfO₂ with an oxide layer of 75% Al and 25% Ca", "family": "dipole layers between amorphous silica and largely crystalline hafnia", "design": {"dopant": "Ca", "codopant": "Al", "share": 75}, "added_cations_1e14_per_cm2": {"Al": 5.44, "Ca": 1.81}, "method": "Learned potentials made this structure. NEP89 quenched the two films, and PET-MAD relaxed them, and then, with every mass set to 25 u, melted the middle of the stack at 5000 K, held it at 3200 K for 4.5 ps, cooled it to 1400 K in 9 ps and then to 100 K, and relaxed it. r²SCAN at 500 eV (PAW, Γ point, dipole correction) then relaxed it for up to 12 steps, towards 0.12 eV/Å. Atoms tagged 0 stayed where the potentials put them, and those tagged 2 moved as one body. The undoped stacks' and crystalline oxides' values were calculated beforehand in the DFT code, with the same PAW files. A threshold shift is the vacuum step of a blank, which is the same stack with a layer of HfO₂, less this stack's.", "check_against_measurements": "This method missed its check: for six elements, differences between mean shifts were 0.32 V off, where 0.25 was allowed and predicting no change gives 0.44. That supports a large change's direction, and not its size. The other quantities are unchecked. Measured with Al alone, in other stacks: +40 mV for each 10¹⁴/cm² (Suarez-Segovia et al., IEEE Electron Device Letters), and +0.12 V for 0.56 nm of its oxide (Zheng et al., IEEE Transactions on Electron Devices, 2022). No measured shift was compared for Ca.", "limits": "There is no silicon channel, gate metal or fixed charge, and the layer was put at the interface by hand. The potentials have no explicit long-range electrostatics. PET-MAD's energies favour large dipoles more than r²SCAN's do, so it probably exaggerates differences between layers. The slab's free faces can set its gap. The melt's height is fixed by an assumed volume for each oxide, which the added thickness mostly repeats.", "note": "This is one small glass. Its step scatters from glass to glass by 0.6 to 1.2 V, depending on the layer, so only the mean of many is a prediction. A state's shares are as the DFT code divides it among the atoms, and another division would give other shares.", "zero_of_the_shifts": "The blank only adds HfO₂ to HfO₂, which should shift nothing, yet its vacuum step lies 0.26 ± 0.05 V from that of the stack with no layer, for an unknown cause. So the zero of these shifts is unsure by about that much, and those from the blank were mostly more negative than the measured ones. This layer's mean shift is negative from the blank and positive from the stack with no layer, so the calculation doesn't show which way it moves a threshold.", "threshold_shift_of_all_cells_V": {"mean": -0.211, "standard_error": 0.076, "cells": 126, "mean_from_the_stack_with_no_layer": 0.06}, "r2SCAN": {"vacuum_step_hafnia_less_silica_eV": -1.859, "slab_gap_eV": 4.212, "highest_filled_state_shares": {"Si": 0.02, "O": 0.95, "Hf": 0.02, "Al": 0.01, "Ca": 0.01}, "lowest_empty_state_shares": {"Si": 0.0, "O": 0.4, "Hf": 0.6, "Al": 0.0, "Ca": 0.0}, "threshold_shift_V": 0.316, "largest_force_left_eV_per_angstrom": 0.06, "dopants": {"Al": {"effective_coordination_number": 3.89, "oxygen_bond_angstrom": 1.775, "share_of_its_oxygens_on_Si": 0.26, "share_of_its_oxygens_on_Hf": 0.58}, "Ca": {"effective_coordination_number": 4.64, "oxygen_bond_angstrom": 2.38, "share_of_its_oxygens_on_Si": 0.36, "share_of_its_oxygens_on_Hf": 0.55}}, "Si_O_Si_bridges": 45, "oxygens_on_one_Si": 6, "O_O_bonds": 0}, "structure_from_the_learned_potentials": {"cell_angstrom": [10.5, 10.5, 28.0], "elements": "Si O Si Si Si O O O O Si O O Si O O O O O Si O O Si O O Si Si O Si O Si O O O O Si O O Si O Si O O O Si Si O Si Si Si O Si O O O Si O O O O O O O O Si O O O O O Si O O Hf O Hf O O O O O O Hf O O O Hf Hf O Hf O O Hf Hf Hf O O Hf O Hf O O Hf Hf Hf O Hf O O O Hf O O Hf Hf Hf O O O O O O Hf O O Hf O O O O O O O O O O Hf O O Hf Hf O O O O O Al Al O O O Al Al O O O Al O Ca Ca O Al O O", "tags": "0000100111000100000111001101100111011011100001101100001110011011110010002212121222122121222221112111211221222211221221211221112222211111121111111111111111111111111", "positions_angstrom": [[8.664, 9.329, 6.008], [10.185, 8.838, 5.947], [7.684, 6.596, 5.861], [7.259, 2.282, 8.287], [7.466, 8.688, 11.402], [2.057, 10.131, 5.929], [5.978, 1.662, 7.494], [2.297, 5.698, 10.84], [4.155, 6.616, 12.239], [2.81, 2.368, 8.889], [9.453, 3.037, 5.015], [3.985, 9.291, 7.405], [4.941, 5.082, 6.035], [9.774, 9.95, 9.282], [10.035, 4.465, 7.264], [1.264, 8.725, 7.993], [8.048, 9.364, 7.528], [1.68, 3.224, 8.061], [7.469, 8.053, 8.328], [1.885, 0.901, 12.627], [3.682, 7.37, 9.506], [0.811, 0.007, 11.823], [6.226, 5.941, 5.518], [8.746, 0.332, 5.398], [5.251, 4.334, 8.931], [3.824, 6.264, 10.694], [8.416, 2.32, 7.172], [8.989, 0.481, 10.29], [4.212, 3.135, 8.916], [5.539, 1.998, 5.948], [4.389, 0.881, 5.677], [0.101, 6.156, 12.101], [0.338, 7.585, 10.027], [8.056, 10.182, 11.319], [3.386, 0.126, 6.719], [2.485, 2.146, 10.456], [0.257, 4.977, 9.624], [2.026, 5.938, 5.882], [10.172, 1.069, 11.237], [4.617, 9.819, 11.466], [6.753, 3.713, 8.882], [6.88, 1.986, 5.025], [7.811, 8.13, 5.26], [4.512, 8.522, 8.706], [0.859, 4.606, 8.178], [7.982, 1.483, 9.508], [3.078, 1.84, 11.983], [1.22, 8.806, 6.372], [0.728, 6.147, 10.622], [4.974, 5.219, 10.254], [9.922, 4.499, 5.635], [8.8, 5.603, 5.239], [1.813, 5.718, 7.483], [5.887, 7.891, 8.187], [3.564, 7.755, 13.29], [4.438, 0.898, 11.826], [5.948, 8.974, 11.883], [4.932, 5.23, 7.638], [3.539, 5.602, 5.416], [1.541, 9.867, 10.471], [0.15, 9.268, 12.629], [0.9, 5.006, 5.118], [4.619, 9.692, 9.844], [0.624, 9.059, 9.419], [7.714, 8.037, 9.913], [8.23, 7.734, 12.427], [4.967, 3.49, 5.724], [1.839, 7.519, 5.629], [3.463, 9.072, 12.346], [8.409, 1.913, 5.601], [7.998, 6.759, 7.476], [3.024, 1.074, 7.962], [6.284, 5.268, 21.46], [7.395, 3.518, 21.169], [4.682, 10.5, 18.849], [10.117, 0.015, 20.972], [0.714, 5.271, 19.332], [7.726, 1.769, 22.983], [2.119, 7.271, 13.854], [4.917, 1.765, 22.935], [10.116, 3.511, 20.968], [3.619, 0.015, 22.558], [1.327, 5.418, 15.391], [2.147, 0.014, 21.166], [7.397, 0.02, 21.17], [2.011, 8.834, 17.608], [1.032, 1.765, 21.449], [6.038, 5.334, 19.233], [1.034, 8.765, 21.451], [2.475, 8.766, 22.981], [2.474, 1.768, 22.974], [8.872, 3.515, 22.556], [1.034, 5.264, 21.45], [10.033, 3.569, 18.785], [1.022, 3.474, 17.411], [8.763, 1.696, 18.773], [6.284, 8.769, 21.458], [5.895, 7.108, 17.183], [9.987, 6.914, 18.824], [8.752, 5.196, 18.993], [4.868, 0.018, 20.975], [4.587, 7.023, 18.881], [2.426, 5.026, 16.968], [8.871, 0.017, 22.558], [7.728, 5.266, 22.985], [2.141, 1.761, 17.816], [10.169, 1.766, 22.928], [4.918, 5.267, 22.934], [2.146, 7.015, 21.168], [6.281, 1.768, 21.459], [6.192, 10.468, 17.398], [0.904, 8.968, 15.687], [3.62, 7.014, 22.56], [3.617, 3.515, 22.558], [9.845, 10.497, 18.924], [10.114, 7.014, 20.968], [4.918, 8.765, 22.931], [3.515, 1.764, 19.251], [2.475, 5.265, 22.98], [0.758, 0.181, 17.453], [8.77, 3.58, 17.03], [8.874, 7.016, 22.559], [7.728, 8.772, 22.985], [0.752, 1.78, 19.366], [4.693, 3.506, 18.845], [8.804, 10.071, 16.953], [4.866, 7.016, 20.975], [10.17, 5.263, 22.924], [4.866, 3.515, 20.976], [2.147, 3.517, 21.163], [10.17, 8.76, 22.927], [6.03, 8.708, 19.291], [8.721, 8.777, 19.186], [3.262, 0.043, 17.329], [0.822, 7.026, 17.277], [7.385, 8.716, 17.708], [3.323, 7.282, 17.039], [7.396, 7.019, 21.175], [7.241, 1.767, 17.425], [7.364, 5.259, 17.512], [3.532, 5.264, 18.782], [6.016, 1.778, 19.246], [7.353, 2.117, 15.44], [0.771, 8.768, 19.253], [10.118, 1.403, 15.247], [8.782, 5.592, 14.651], [9.041, 2.755, 15.299], [3.5, 8.75, 19.111], [4.627, 7.894, 14.499], [9.794, 7.024, 14.487], [9.926, 7.685, 12.798], [10.306, 10.356, 15.932], [9.429, 4.075, 14.236], [7.24, 5.374, 15.419], [3.317, 3.133, 12.894], [0.925, 7.182, 15.292], [4.124, 5.232, 15.706], [1.776, 4.791, 13.289], [5.519, 3.618, 15.013], [8.494, 7.029, 17.308], [4.64, 6.89, 15.874], [3.479, 3.18, 17.131], [6.116, 3.524, 17.354]]}, "structure_after_r2SCAN": {"cell_angstrom": [10.5, 10.5, 28.0], "elements": "Si O Si Si Si O O O O Si O O Si O O O O O Si O O Si O O Si Si O Si O Si O O O O Si O O Si O Si O O O Si Si O Si Si Si O Si O O O Si O O O O O O O O Si O O O O O Si O O Hf O Hf O O O O O O Hf O O O Hf Hf O Hf O O Hf Hf Hf O O Hf O Hf O O Hf Hf Hf O Hf O O O Hf O O Hf Hf Hf O O O O O O Hf O O Hf O O O O O O O O O O Hf O O Hf Hf O O O O O Al Al O O O Al Al O O O Al O Ca Ca O Al O O", "tags": "0000100111000100000111001101100111011011100001101100001110011011110010002212121222122121222221112111211221222211221221211221112222211111121111111111111111111111111", "positions_angstrom": [[8.664, 9.329, 6.008], [10.185, 8.838, 5.947], [7.684, 6.596, 5.861], [7.259, 2.282, 8.287], [7.557, 8.733, 11.408], [2.057, 10.131, 5.929], [5.978, 1.662, 7.494], [2.335, 5.754, 10.902], [4.369, 6.736, 12.109], [2.819, 2.376, 8.868], [9.453, 3.037, 5.015], [3.985, 9.291, 7.405], [4.941, 5.082, 6.035], [9.822, 10.0, 9.258], [10.035, 4.465, 7.264], [1.264, 8.725, 7.993], [8.048, 9.364, 7.528], [1.68, 3.224, 8.061], [7.469, 8.053, 8.328], [1.979, 0.936, 12.602], [3.66, 7.365, 9.456], [0.889, 0.075, 11.792], [6.226, 5.941, 5.518], [8.746, 0.332, 5.398], [5.258, 4.323, 8.914], [3.862, 6.285, 10.656], [8.416, 2.32, 7.172], [9.055, 0.534, 10.273], [4.229, 3.12, 8.888], [5.539, 1.998, 5.948], [4.389, 0.881, 5.677], [0.099, 6.176, 12.094], [0.37, 7.634, 10.073], [8.182, 10.209, 11.325], [3.386, 0.126, 6.719], [2.491, 2.162, 10.428], [0.305, 5.01, 9.633], [2.026, 5.938, 5.882], [10.253, 1.139, 11.198], [4.709, 9.882, 11.442], [6.764, 3.717, 8.875], [6.88, 1.986, 5.025], [7.811, 8.13, 5.26], [4.512, 8.522, 8.706], [0.859, 4.606, 8.178], [7.998, 1.502, 9.514], [3.145, 1.881, 11.929], [1.22, 8.806, 6.372], [0.768, 6.183, 10.634], [4.975, 5.199, 10.233], [9.922, 4.499, 5.635], [8.8, 5.603, 5.239], [1.813, 5.718, 7.483], [5.887, 7.891, 8.187], [3.742, 7.798, 13.197], [4.521, 0.969, 11.747], [6.053, 9.08, 11.888], [4.932, 5.23, 7.638], [3.539, 5.602, 5.416], [1.594, 9.903, 10.448], [0.239, 9.36, 12.642], [0.9, 5.006, 5.118], [4.671, 9.684, 9.834], [0.657, 9.092, 9.417], [7.74, 8.062, 9.916], [8.337, 7.802, 12.452], [4.967, 3.49, 5.724], [1.839, 7.519, 5.629], [3.56, 9.154, 12.328], [8.409, 1.913, 5.601], [7.998, 6.759, 7.476], [3.024, 1.074, 7.962], [6.85, 5.272, 21.28], [7.962, 3.522, 20.99], [5.226, 10.489, 18.671], [10.684, 0.02, 20.792], [1.276, 5.29, 19.126], [8.293, 1.773, 22.804], [2.315, 7.236, 13.685], [5.484, 1.769, 22.756], [10.682, 3.515, 20.788], [4.186, 0.019, 22.379], [1.742, 5.458, 15.359], [2.714, 0.018, 20.987], [7.964, 0.024, 20.991], [2.522, 8.844, 17.436], [1.599, 1.769, 21.269], [6.591, 5.35, 19.049], [1.6, 8.769, 21.272], [3.042, 8.77, 22.802], [3.041, 1.772, 22.795], [9.438, 3.519, 22.377], [1.6, 5.268, 21.27], [10.603, 3.567, 18.605], [1.584, 3.442, 17.238], [9.327, 1.711, 18.622], [6.851, 8.773, 21.278], [6.353, 7.168, 16.974], [10.475, 6.922, 18.669], [9.303, 5.171, 18.833], [5.434, 0.022, 20.796], [5.112, 7.014, 18.704], [2.98, 4.995, 16.797], [9.438, 0.022, 22.379], [8.295, 5.27, 22.806], [2.702, 1.745, 17.634], [10.736, 1.77, 22.749], [5.485, 5.271, 22.755], [2.713, 7.019, 20.988], [6.848, 1.772, 21.28], [6.718, 10.468, 17.224], [1.417, 9.011, 15.498], [4.187, 7.018, 22.38], [4.184, 3.519, 22.379], [10.402, 10.501, 18.751], [10.681, 7.018, 20.788], [5.484, 8.769, 22.752], [4.073, 1.762, 19.078], [3.041, 5.269, 22.801], [1.289, 0.2, 17.268], [9.323, 3.586, 16.861], [9.44, 7.02, 22.38], [8.294, 8.776, 22.806], [1.325, 1.772, 19.193], [5.24, 3.485, 18.676], [9.325, 10.112, 16.788], [5.433, 7.02, 20.796], [10.736, 5.268, 22.745], [5.433, 3.52, 20.797], [2.713, 3.521, 20.984], [10.736, 8.765, 22.748], [6.584, 8.704, 19.119], [9.266, 8.791, 19.004], [3.808, 0.035, 17.155], [1.204, 7.174, 17.114], [7.911, 8.723, 17.531], [3.758, 7.201, 16.934], [7.962, 7.023, 20.996], [7.81, 1.729, 17.267], [7.9, 5.225, 17.361], [4.086, 5.221, 18.618], [6.584, 1.762, 19.079], [7.872, 2.124, 15.294], [1.337, 8.817, 19.108], [10.641, 1.447, 15.094], [9.194, 5.571, 14.466], [9.544, 2.769, 15.147], [4.05, 8.75, 18.921], [4.812, 7.96, 14.396], [10.096, 7.071, 14.454], [10.048, 7.771, 12.773], [10.832, 10.39, 15.744], [9.955, 4.095, 14.076], [7.699, 5.306, 15.271], [3.373, 3.182, 12.809], [1.276, 7.214, 15.184], [4.637, 5.244, 15.549], [1.767, 4.698, 13.242], [5.97, 3.569, 14.957], [8.953, 7.009, 17.184], [5.068, 6.919, 15.713], [4.057, 3.143, 16.922], [6.666, 3.493, 17.211]]}, "run_times": ["melt and quench of 2 cells with the learned potential PET-MAD, 64 runs (163 atoms): 1,989 to 5,285 s each on 4 vCPUs (AMD EPYC, Intel Xeon).", "r²SCAN relaxation, 127 runs (163 atoms): 100 to 832 s each on 16 vCPUs (AMD EPYC, Intel Xeon).", "HSE06 single point, 4 runs (163 atoms): 403 to 799 s each on 16 vCPUs (AMD EPYC, Intel Xeon)."]}